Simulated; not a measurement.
{"material": "amorphous SiO₂/largely crystalline HfO₂ with an oxide layer of 50% B and 50% V", "family": "dipole layers between amorphous silica and largely crystalline hafnia", "design": {"dopant": "B", "codopant": "V", "share": 50}, "added_cations_1e14_per_cm2": {"B": 3.63, "V": 3.63}, "method": "Learned potentials made this structure. NEP89 quenched the two films, and PET-MAD relaxed them, and then, with every mass set to 25 u, melted the middle of the stack at 5000 K, held it at 3200 K for 4.5 ps, cooled it to 1400 K in 9 ps and then to 100 K, and relaxed it. r²SCAN at 500 eV (PAW, Γ point, dipole correction) then relaxed it for up to 12 steps, towards 0.12 eV/Å. Atoms tagged 0 stayed where the potentials put them, and those tagged 2 moved as one body. The undoped stacks' and crystalline oxides' values were calculated beforehand in the DFT code, with the same PAW files. A threshold shift is the vacuum step of a blank, which is the same stack with a layer of HfO₂, less this stack's.", "check_against_measurements": "This method missed its check: for six elements, differences between mean shifts were 0.32 V off, where 0.25 was allowed and predicting no change gives 0.44. That supports a large change's direction, and not its size. The other quantities are unchecked. No measured shift was compared for B. No measured shift was compared for V.", "limits": "There is no silicon channel, gate metal or fixed charge, and the layer was put at the interface by hand. The potentials have no explicit long-range electrostatics. PET-MAD's energies favour large dipoles more than r²SCAN's do, so it probably exaggerates differences between layers. The slab's free faces can set its gap. The melt's height is fixed by an assumed volume for each oxide, which the added thickness mostly repeats.", "note": "This is one small glass. Its step scatters from glass to glass by 0.6 to 1.2 V, depending on the layer, so only the mean of many is a prediction. A state's shares are as the DFT code divides it among the atoms, and another division would give other shares.", "zero_of_the_shifts": "The blank only adds HfO₂ to HfO₂, which should shift nothing, yet its vacuum step lies 0.26 ± 0.05 V from that of the stack with no layer, for an unknown cause. So the zero of these shifts is unsure by about that much, and those from the blank were mostly more negative than the measured ones. This layer's mean shift is negative from the blank and positive from the stack with no layer, so the calculation doesn't show which way it moves a threshold.", "threshold_shift_of_all_cells_V": {"mean": -0.164, "standard_error": 0.074, "cells": 119, "mean_from_the_stack_with_no_layer": 0.111}, "left_out_of_the_mean_because": "the gap was under 0.2 eV", "r2SCAN": {"vacuum_step_hafnia_less_silica_eV": -2.97, "slab_gap_eV": 0.023, "highest_filled_state_shares": {"Si": 0.04, "O": 0.95, "Hf": 0.0, "V": 0.0, "B": 0.0}, "lowest_empty_state_shares": {"Si": 0.0, "O": 0.23, "Hf": 0.02, "V": 0.75, "B": 0.0}, "threshold_shift_V": 1.566, "largest_force_left_eV_per_angstrom": 0.332, "dopants": {"B": {"effective_coordination_number": 2.96, "oxygen_bond_angstrom": 1.364, "share_of_its_oxygens_on_Si": 0.1, "share_of_its_oxygens_on_Hf": 0.6}, "V": {"effective_coordination_number": 4.28, "oxygen_bond_angstrom": 1.771, "share_of_its_oxygens_on_Si": 0.0, "share_of_its_oxygens_on_Hf": 0.69}}, "Si_O_Si_bridges": 46, "oxygens_on_one_Si": 4, "O_O_bonds": 0}, "structure_from_the_learned_potentials": {"cell_angstrom": [10.5, 10.5, 29.0], "elements": "Si O Si O O Si Si O Si O O O O Si O Si O O O O Si O Si O O Si Si Si O O O O Si O O Si O O O Si O O O Si O Si O O O O O O O Si Si O O O O O O O Si Si Si O Si O O Si O O O Hf O O O Hf Hf O Hf O O O O O O O O O O Hf O O O Hf O O O Hf O O O O O Hf O O O Hf O Hf O Hf Hf O Hf O O O O O Hf Hf O Hf Hf O O O Hf O Hf Hf O O Hf O O O Hf O Hf Hf V O O O O O V O O O V O O O B O O V O B B O B O", "tags": "000011000110111111111010000111101010110101001101010011001110000000001100122111212212122122211111112122112221221221221211122211112212211221222111111111111111111111111111", "positions_angstrom": [[4.75, 7.036, 8.501], [2.42, 5.132, 5.755], [0.911, 1.338, 6.02], [9.968, 1.146, 5.251], [8.252, 0.404, 11.778], [7.197, 5.499, 9.203], [4.015, 5.354, 6.132], [6.361, 6.863, 8.711], [9.177, 10.267, 5.684], [10.266, 8.094, 9.754], [6.781, 2.535, 12.155], [8.077, 5.046, 7.853], [1.764, 3.648, 12.358], [4.191, 0.549, 10.788], [6.25, 4.38, 9.801], [0.218, 8.21, 11.328], [3.03, 4.371, 10.214], [3.152, 5.674, 14.167], [4.508, 0.717, 9.211], [2.163, 8.8, 9.116], [1.709, 4.65, 9.273], [4.184, 5.686, 7.741], [2.936, 8.367, 10.475], [8.884, 2.545, 7.965], [4.571, 6.675, 5.344], [6.017, 2.934, 6.107], [1.333, 4.062, 6.348], [6.941, 1.169, 11.264], [9.591, 6.029, 15.404], [7.823, 5.934, 13.157], [3.399, 9.724, 11.185], [9.097, 10.41, 7.324], [0.296, 3.513, 11.646], [2.568, 8.235, 5.363], [3.375, 1.868, 11.242], [8.727, 3.839, 6.992], [0.085, 9.759, 11.813], [7.008, 1.305, 9.648], [7.56, 3.459, 5.903], [8.854, 5.899, 11.908], [10.188, 4.301, 6.355], [3.246, 4.676, 16.378], [1.618, 2.688, 5.514], [0.97, 7.788, 8.716], [1.405, 6.218, 8.955], [9.794, 0.575, 11.311], [4.386, 8.223, 7.44], [10.355, 1.975, 11.887], [6.209, 0.022, 7.359], [9.84, 0.677, 9.713], [0.701, 8.116, 7.182], [10.209, 9.089, 5.163], [0.489, 3.917, 10.078], [3.147, 3.438, 11.536], [6.171, 10.5, 5.729], [0.667, 1.459, 7.619], [8.246, 5.948, 10.422], [4.406, 3.79, 12.568], [4.091, 7.365, 9.956], [5.818, 1.536, 5.268], [7.659, 10.104, 5.154], [1.819, 3.884, 7.87], [4.148, 8.184, 5.818], [5.887, 1.155, 8.469], [1.2, 8.951, 5.877], [4.926, 4.071, 5.715], [9.696, 1.158, 8.21], [5.078, 9.391, 5.228], [9.719, 4.548, 12.222], [5.659, 2.905, 13.24], [1.77, 10.483, 5.889], [5.759, 2.565, 7.678], [3.993, 7.604, 19.502], [4.202, 2.562, 23.422], [0.201, 9.565, 21.834], [3.148, 2.475, 18.455], [9.213, 4.475, 19.791], [10.365, 2.528, 19.704], [6.868, 7.811, 22.319], [1.342, 0.734, 20.192], [4.204, 6.06, 23.421], [3.058, 0.812, 23.844], [0.817, 8.964, 18.101], [5.501, 7.81, 23.792], [6.197, 1.067, 16.068], [0.204, 6.064, 21.834], [5.452, 9.564, 21.836], [7.966, 7.279, 16.377], [0.249, 4.311, 23.789], [7.978, 2.561, 22.03], [7.98, 6.062, 22.029], [7.437, 5.561, 15.002], [6.524, 7.945, 20.112], [0.789, 1.324, 18.013], [1.321, 4.311, 20.166], [5.249, 6.122, 19.787], [8.782, 1.088, 16.281], [9.321, 0.888, 20.236], [8.308, 4.312, 23.842], [0.067, 5.999, 19.706], [5.449, 2.563, 21.835], [3.06, 7.812, 23.843], [8.727, 2.426, 18.388], [1.379, 7.84, 20.228], [0.198, 2.56, 21.831], [9.453, 2.56, 23.418], [3.057, 4.312, 23.846], [8.411, 9.672, 18.373], [5.499, 4.311, 23.791], [9.456, 9.561, 23.422], [6.207, 2.677, 18.176], [9.453, 6.06, 23.419], [0.252, 0.813, 23.791], [4.998, 2.57, 19.751], [1.617, 4.312, 22.318], [2.73, 9.563, 22.032], [9.693, 2.768, 16.518], [5.452, 6.061, 21.834], [9.535, 6.468, 17.853], [6.391, 0.742, 19.954], [9.307, 7.752, 19.961], [8.31, 0.814, 23.846], [4.204, 9.562, 23.42], [6.867, 0.812, 22.32], [4.057, 4.556, 19.401], [10.148, 9.713, 19.782], [7.869, 7.772, 18.543], [3.281, 8.178, 16.821], [2.727, 2.563, 22.033], [2.731, 6.061, 22.032], [2.404, 4.379, 18.162], [5.5, 0.813, 23.793], [1.616, 0.811, 22.317], [4.955, 9.65, 19.815], [9.806, 7.199, 12.17], [7.979, 9.562, 22.038], [1.618, 7.812, 22.318], [0.505, 3.723, 17.826], [8.31, 7.809, 23.845], [0.251, 7.813, 23.79], [6.866, 4.312, 22.318], [6.453, 4.241, 20.251], [7.351, 0.868, 17.697], [7.59, 4.16, 18.54], [4.83, 5.622, 13.683], [1.722, 6.305, 18.331], [1.789, 7.737, 11.455], [6.124, 4.118, 14.218], [1.33, 5.752, 15.53], [4.985, 6.493, 12.397], [4.122, 9.615, 16.705], [5.588, 0.356, 11.586], [3.897, 0.902, 20.04], [8.11, 4.154, 16.494], [2.147, 8.065, 18.612], [5.584, 9.63, 17.825], [10.458, 3.836, 14.991], [3.017, 0.427, 16.884], [0.184, 5.129, 15.254], [5.087, 1.615, 14.03], [4.721, 9.999, 15.117], [2.378, 0.902, 18.591], [3.059, 9.638, 18.901], [9.16, 6.65, 16.562], [5.382, 0.768, 15.066], [6.667, 6.015, 18.33], [2.628, 5.329, 15.373], [5.681, 6.469, 14.957]]}, "structure_after_r2SCAN": {"cell_angstrom": [10.5, 10.5, 29.0], "elements": "Si O Si O O Si Si O Si O O O O Si O Si O O O O Si O Si O O Si Si Si O O O O Si O O Si O O O Si O O O Si O Si O O O O O O O Si Si O O O O O O O Si Si Si O Si O O Si O O O Hf O O O Hf Hf O Hf O O O O O O O O O O Hf O O O Hf O O O Hf O O O O O Hf O O O Hf O Hf O Hf Hf O Hf O O O O O Hf Hf O Hf Hf O O O Hf O Hf Hf O O Hf O O O Hf O Hf Hf V O O O O O V O O O V O O O B O O V O B B O B O", "tags": "000011000110111111111010000111101010110101001101010011001110000000001100122111212212122122211111112122112221221221221211122211112212211221222111111111111111111111111111", "positions_angstrom": [[4.75, 7.036, 8.501], [2.42, 5.132, 5.755], [0.911, 1.338, 6.02], [9.968, 1.146, 5.251], [8.18, 0.538, 11.838], [7.221, 5.526, 9.19], [4.015, 5.354, 6.132], [6.361, 6.863, 8.711], [9.177, 10.267, 5.684], [10.28, 8.135, 9.761], [6.764, 2.748, 12.135], [8.077, 5.046, 7.853], [1.652, 3.712, 12.355], [4.155, 0.624, 10.801], [6.318, 4.407, 9.853], [0.224, 8.275, 11.328], [2.971, 4.383, 10.219], [2.776, 5.733, 14.114], [4.506, 0.754, 9.233], [2.155, 8.818, 9.116], [1.67, 4.661, 9.259], [4.184, 5.686, 7.741], [2.949, 8.405, 10.461], [8.884, 2.545, 7.965], [4.571, 6.675, 5.344], [6.017, 2.934, 6.107], [1.333, 4.062, 6.348], [6.893, 1.332, 11.289], [9.168, 7.008, 15.447], [7.726, 6.239, 13.045], [3.459, 9.741, 11.176], [9.097, 10.41, 7.324], [0.189, 3.585, 11.626], [2.568, 8.235, 5.363], [3.238, 1.888, 11.248], [8.727, 3.839, 6.992], [0.005, 9.812, 11.831], [6.979, 1.342, 9.672], [7.56, 3.459, 5.903], [8.818, 6.008, 11.864], [10.188, 4.301, 6.355], [2.573, 5.464, 16.473], [1.618, 2.688, 5.514], [0.97, 7.788, 8.716], [1.391, 6.228, 8.957], [9.717, 0.635, 11.324], [4.386, 8.223, 7.44], [10.282, 2.042, 11.891], [6.209, 0.022, 7.359], [9.792, 0.704, 9.73], [0.701, 8.116, 7.182], [10.209, 9.089, 5.163], [0.419, 3.973, 10.063], [3.03, 3.457, 11.54], [6.171, 10.5, 5.729], [0.667, 1.459, 7.619], [8.277, 6.057, 10.362], [4.271, 3.863, 12.577], [4.077, 7.379, 9.937], [5.818, 1.536, 5.268], [7.659, 10.104, 5.154], [1.819, 3.884, 7.87], [4.148, 8.184, 5.818], [5.887, 1.155, 8.469], [1.2, 8.951, 5.877], [4.926, 4.071, 5.715], [9.696, 1.158, 8.21], [5.078, 9.391, 5.228], [9.579, 4.596, 12.201], [5.664, 3.183, 13.213], [1.77, 10.483, 5.889], [5.759, 2.565, 7.678], [3.245, 8.282, 19.571], [3.5, 3.34, 23.431], [-0.5, 10.344, 21.843], [2.622, 3.22, 18.45], [8.59, 5.267, 19.808], [9.822, 3.272, 19.691], [6.166, 8.59, 22.328], [0.74, 1.698, 20.226], [3.503, 6.839, 23.43], [2.357, 1.591, 23.853], [0.176, 9.647, 18.064], [4.799, 8.589, 23.801], [5.617, 1.289, 16.444], [-0.498, 6.842, 21.843], [4.751, 10.343, 21.845], [7.306, 8.015, 16.316], [-0.452, 5.09, 23.798], [7.276, 3.34, 22.04], [7.279, 6.841, 22.038], [7.097, 6.179, 14.858], [5.826, 8.67, 20.19], [0.376, 1.884, 17.918], [0.665, 5.09, 20.189], [4.591, 6.879, 19.813], [8.207, 1.976, 16.236], [8.708, 1.594, 20.011], [7.607, 5.091, 23.851], [-0.617, 6.845, 19.722], [4.748, 3.342, 21.844], [2.359, 8.591, 23.852], [8.234, 3.31, 18.333], [0.597, 8.619, 20.239], [-0.503, 3.339, 21.84], [8.752, 3.339, 23.428], [2.356, 5.091, 23.856], [7.885, 10.381, 18.258], [4.798, 5.089, 23.8], [8.755, 10.34, 23.431], [5.704, 3.465, 18.168], [8.752, 6.839, 23.428], [-0.45, 1.592, 23.8], [4.416, 3.32, 19.699], [0.915, 5.091, 22.327], [2.029, 10.341, 22.041], [9.156, 3.634, 16.46], [4.751, 6.84, 21.843], [8.799, 7.241, 17.89], [5.779, 1.428, 19.839], [8.511, 8.533, 19.951], [7.609, 1.592, 23.855], [3.502, 10.341, 23.43], [6.165, 1.591, 22.33], [3.432, 5.278, 19.505], [9.516, 10.324, 19.729], [7.047, 8.589, 18.451], [2.67, 8.906, 16.927], [2.026, 3.341, 22.042], [2.03, 6.84, 22.041], [1.811, 5.122, 18.261], [4.799, 1.592, 23.802], [0.915, 1.59, 22.326], [4.294, 10.351, 19.837], [9.859, 7.223, 12.173], [7.277, 10.341, 22.047], [0.917, 8.59, 22.327], [-0.0, 4.325, 17.861], [7.608, 8.588, 23.854], [-0.45, 8.592, 23.799], [6.165, 5.09, 22.327], [5.844, 5.013, 20.253], [7.001, 1.688, 17.843], [7.01, 5.0, 18.539], [4.456, 5.746, 13.611], [1.011, 7.016, 18.361], [1.796, 7.828, 11.47], [6.016, 4.509, 14.096], [0.961, 6.68, 15.242], [4.601, 6.555, 12.288], [3.825, 10.137, 16.697], [5.518, 0.587, 11.676], [3.338, 1.66, 20.114], [7.61, 5.001, 16.487], [1.542, 8.778, 18.55], [5.058, 9.72, 17.97], [9.951, 4.822, 15.042], [2.99, 1.042, 17.109], [-0.247, 6.126, 15.214], [5.248, 1.951, 14.161], [4.398, 10.389, 15.053], [1.869, 1.61, 18.649], [2.305, 10.372, 19.126], [8.526, 7.475, 16.576], [5.151, 1.09, 15.195], [5.97, 6.773, 18.33], [2.137, 5.94, 15.298], [5.238, 6.783, 14.792]]}, "run_times": ["melt and quench of 2 cells with the learned potential PET-MAD, 64 runs (168 atoms): 3,073 to 8,856 s each on 4 vCPUs (AMD EPYC, Intel Xeon).", "r²SCAN relaxation, 128 runs (168 atoms): 133 to 904 s each on 16 vCPUs (AMD EPYC, Intel Xeon).", "HSE06 single point, 4 runs (168 atoms): 426 to 1,150 s each on 16 vCPUs (AMD EPYC, Intel Xeon)."]}